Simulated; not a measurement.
{"formula": "SrRh2GaGe", "space_group": "P4/nmm", "property": "optical response and colour of a metal", "method": {"name": "r²SCAN", "program": "dft", "known_error": "In our tests on 21 metals, its reflectance near 633 nm missed the measured one by 4 percentage points in the median, but by 19 to 28 in copper, TiN and AuAl₂, and in an earlier test by 38 in VN."}, "notes": ["The spectrum is that of independent particles, without local fields or spin–orbit coupling. The free electrons' damping isn't calculated, but taken as 0.1 eV. The transitions between bands are smeared by 0.1 eV, and their lifetimes, which would smooth peaks and dips, are left out.", "A reflectance is a flat surface's at normal incidence, and the colour is that of its mirror reflection in daylight. They and ε are means over polarisations. The film is free-standing and has that mean ε, and the sunlight is AM1.5G. The sphere is far smaller than the wavelength, and a value for a range is a mean over photon energy.", "The lowest plasmon is taken as the first energy at which ε₁ rises through zero with an ε₂ under 2, or under 5 if that zero is sharp. The strongest peak of energy loss can lie far higher. Over 8 eV ε₁ often grazes zero, so the plasmon can be many eV wide, and another zero could have counted. Its energy hasn't been tested against measurement."], "structure": {"origin_choice": 2, "cell": {"a": 4.254, "c": 10.336}, "sites": [["Sr", "2c", 0.25, 0.25, 0.2487], ["Rh", "2a", 0.75, 0.25, 0], ["Rh", "2c", 0.25, 0.25, 0.6316], ["Ga", "2b", 0.75, 0.25, 0.5], ["Ge", "2c", 0.25, 0.25, 0.8766]], "relaxed_in": "r²SCAN", "starting_structure": "a calculated one from the Open Quantum Materials Database"}, "values": {"unscreened_plasma_energy_of_free_electrons_eV": 4.28, "least_unscreened_plasma_energy_over_polarisations_eV": 3.8, "polarisation_of_plasmon_and_onset": "across c", "lowest_plasmon_eV": 13.86, "interband_onset_eV": null, "reflectance_percent": {"450 nm": 52, "550 nm": 55, "633 nm": 57, "650 nm": 59}, "permittivity_at_633_nm": {"ε1": -4.6, "ε2": 15}, "interband_ε2": {"0.5 eV": 43, "0.75 eV": 62, "1 eV": 37, "1.25 eV": 25, "1.5 eV": 22, "2 eV": 15, "3 eV": 10, "5 eV": 4.5}, "plasmonic_quality_−ε1/ε2_at_633_nm": 0.3, "colour_CIELAB": {"L*": 79, "a*": 2, "b*": 3, "C*": 4}, "sunlight_absorbed_by_an_opaque_piece_percent": 39, "daylight_through_a_10_nm_film_percent": 30, "width_of_hyperbolic_range_eV": 0.0, "absorption_of_a_small_sphere_in_water_um2_per_um3": {"400 to 700 nm": 21, "700 to 1350 nm": 5.2}, "mean_interband_ε2_from_800_to_2500_nm": 39}, "ground_state": {"method": "r²SCAN", "program": "dft", "energy_above_hull_meV_per_atom": 24, "magnetic_order": "none"}, "notes_on_the_results": {"notes": ["The free electrons' plasma energy is 4.28 eV (4.5 across c and 3.8 along c). The plasmon is given for light polarised across c, where the crystal conducts best. That polarisation's ε₁ first rises through zero at 1.32 eV, but with an ε₂ of 24 that is too damped to count as a plasmon. The lowest zero that is sharp, or has little loss, is the plasmon at 13.86 eV.", "Up to 8 eV, the mean ε₂ of the transitions between bands has a local peak of 64 at 0.7 eV. For light polarised across c, the ε₂ of the transitions between bands is already over 1 at 0.3 eV, the lowest energy that is looked at, so no onset is given. A clear window, in which it stays under 1 just above the plasmon, is looked for only where the plasmon lies under 5 eV.", "At 633 nm, depending on the polarisation, it reflects 56% across c and 60% along c, a contrast of 4 points.", "The absorption of a small sphere of it in water has no strong, clear peak between 0.5 and 5 eV, but rises to 69 μm² per μm³ by 5 eV. The sphere's plasmon needs ε₁ near −3.5 and a small ε₂.", "From 3.85 eV to 5.00 eV, ε₁ is negative for one polarisation and positive for another, and that is the widest of several such stretches. But to count as hyperbolic it has to be larger in size than ε₂ in both, and no such range is 0.05 eV wide. Within that stretch it comes nearest at 4.12 eV, where ε is −2.1 + 5.1i across c and 1.2 + 5.1i along c."]}, "run_times": {"this_property": ["r²SCAN single point with independent-particle optics (10 atoms, 294 k-points, 147-point k-mesh for the optics, 161 bands, k·p interpolation between the k-points): 1.9 min on 4 vCPUs (AMD EPYC)."]}}